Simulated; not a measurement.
{"title": "an adsorbed CoCl₂ taking Cl from the terrace, and leaving as CoCl₃, on Co(0001) with 4 Cl on the cell's terrace", "sort": "a metal adatom's uptake of a ligand, and its desorption", "process": "chemical etching, by neutral molecules or atoms in a vacuum, with no ions, light or solvent", "equation": "*CoCl₂ + *Cl → CoCl₃(g)", "notation": "A star marks an atom or group that is bound to the metal, and (g) one molecule in the gas. The adatom is written with every ligand that touches it, whether or not that also touches the terrace.", "surface": "Co(0001), with one Co adatom as *CoCl₂, and 4 further Cl on the terrace in each cell (4.8 per nm²). A learned potential relaxed 240 arrangements, and DFT 3 of the lowest that have just those ligands on the adatom, a further Cl near it and a whole terrace. The lowest that kept those ligands and the terrace in DFT is used, and another form may be lower.", "series": [{"series": "A metal's adatom takes a ligand from the terrace and desorbs (the element that it takes: Cl; the atoms of that element that it already has: 2; its other ligands, which are O atoms: 0; the atoms of that element on the cell's terrace: 4)", "what_changes": "the metal and its face", "here": "Co on Co(0001)"}, {"series": "A metal's adatom takes a ligand from the terrace and desorbs (the metal and its face: Co on Co(0001); the atoms of that element that it already has: 2; its other ligands, which are O atoms: 0; the atoms of that element on the cell's terrace: 4)", "what_changes": "the element that it takes", "here": "Cl"}, {"series": "A metal's adatom takes a ligand from the terrace and desorbs (the metal and its face: Co on Co(0001); the element that it takes: Cl; its other ligands, which are O atoms: 0; the atoms of that element on the cell's terrace: 4)", "what_changes": "the atoms of that element that it already has", "here": 2}, {"series": "A metal's adatom takes a ligand from the terrace and desorbs (the metal and its face: Co on Co(0001); the element that it takes: Cl; the atoms of that element that it already has: 2; its other ligands, which are O atoms: 0)", "what_changes": "the atoms of that element on the cell's terrace", "here": 4}], "method": {"slab": "The slab was cut from the bulk crystal, with 4 atomic layers. The lowest 2 are held at the bulk's places. For this record DFT relaxed all but the 32 held atoms of the slab's 71 (Co₆₅Cl₆), in a periodic cell of 9.85 by 9.85 Å at 120° (0.84 nm²) that is 22.5 Å high.", "dft": "Plane-wave PAW DFT, with a cutoff of 510 eV (around which the plane waves fade out), a 3×3 mesh of k-points shifted from Γ by 0.5 and 0.5 of a step, Gaussian smearing of 0.2 eV and a dipole correction. Each gas is one molecule in a box, at the same cutoff. Structures were converged on r²SCAN+rVV10's own forces, to 0.03 eV/Å unless a doubt says otherwise, by our optimiser, in which a learned potential only chooses the next point. Each energy is then a single point with a search for lower electronic states, magnetic ones included. That search keeps the metal's magnetic order.", "search": "Paths were searched with the potential PET-OMat (PET-OMat-S 1.0, learned from PBE with spin), with D3(BJ) added. From 6 choices of reacting atoms it relaxed 389 poses with the bonds half made, tried to climb from 29 of them to saddles, and drove the bonds from 40 other starts, and found 45 paths, repeats included. The choices were of these sorts: with Cl pulled along the terrace; with Cl pulled off the terrace. 5 of the lowest paths were then tried in DFT. The record gives the lowest, preferring those without side reactions. A lower path, or another reaction altogether, may exist. Beside those counts, a second search from 65 new starts, with another learned potential, offered DFT two further paths.", "zero_point_terms": "They are harmonic, from the vibrations of 9 atoms at and around the reacting bonds, with all the others held.", "warnings": "The optimiser's points go through the program's interface for dynamics, which can warn of a trajectory's energy whenever the search jumps to an unrelated structure. A real change of electronic state at a given structure shows against its single point, and is then listed as a doubt."}, "known_errors": ["This sort of step hasn't been checked against measurements. In a related check of 14 measured bonds of H, O, Cl and I atoms to metals, r²SCAN+rVV10 overbound by a mean 12% (28% in the four with a halogen), where RPBE erred by 5%.", "In 25 such steps whose site and path were searched again, from other seeds and harder, the barrier moved by a mean 0.09 eV (16%). It fell by 0.1 to 0.2 eV in four, and rose by 0.1 to 0.5 eV in six. ", "Energies are electronic ones, extrapolated to no smearing, with no zero-point, thermal or entropy terms and no spin–orbit coupling. They hold for this slab and coverage, and the slab's size wasn't varied for this case.", "The adatom stands for one that a step edge, an ion or earlier etching has supplied, and the cost of making it isn't included. Real metals often etch through a thicker reacted layer, or as dimers and trimers, which weren't calculated."], "doubts": ["The leaving molecule has an open shell, for which semilocal DFT without spin–orbit coupling is less sure. That bears only on the energies to the gas."], "reacting_bonds": {"mechanism_searched": "The adatom binds one more Cl, which may also stay bound to the terrace. The path ends at the adsorbed CoCl₃, if that has a minimum, and the desorption is then given only as an energy.", "bonds_to_form": ["Co65–Cl68"], "bonds_free_to_break_or_stay": ["Co63–Cl68", "Co52–Cl68"]}, "outcome": "No saddle was found, and the barrier is unknown. The path that ran downhill began 0.12 eV above the surface before the step, and the way there wasn't calculated. At the path's end the new ligand is on 3 terrace atoms.", "values": [{"quantity": "barrier", "definition": "No saddle was found, in r²SCAN+rVV10. The other methods didn't test that.", "eV": null}, {"quantity": "reaction energy", "definition": "The energy of the products apart less that of the surface before the step. It's negative where the step releases energy. The surface after is the lowest of 3 relaxed forms.", "eV": {"r²SCAN+rVV10": 3.92, "rev-vdW-DF2": 3.91, "RPBE": 1.96}, "agreement": "The slab's 2 methods with dispersion agree on the sign, and span 0.01 eV, or 0% of r²SCAN+rVV10's value. RPBE, without dispersion, has the same sign as r²SCAN+rVV10.", "zero_point_term_to_add_eV": {"r²SCAN+rVV10": -0.02}}, {"quantity": "reaction energy before anything leaves", "definition": "The energy of the path's end less that of the surface before the step. The path's end may not be the adsorbed product's lowest form.", "eV": {"r²SCAN+rVV10": -0.15, "rev-vdW-DF2": 0.12, "RPBE": 0.1}, "agreement": "The slab's 2 methods with dispersion disagree on the sign, and span 0.27 eV, or 180% of r²SCAN+rVV10's value. RPBE, without dispersion, has the opposite sign to r²SCAN+rVV10.", "zero_point_term_to_add_eV": {"r²SCAN+rVV10": 0.0}}, {"quantity": "desorption energy of what leaves", "definition": "The energy of the products apart less that of the path's end. It includes the surface's relaxation afterwards, and no barrier to it was searched for. The path's end may not be the adsorbed product's lowest form.", "eV": {"r²SCAN+rVV10": 4.07, "rev-vdW-DF2": 3.79, "RPBE": 1.86}, "agreement": "The slab's 2 methods with dispersion agree on the sign, and span 0.28 eV, or 7% of r²SCAN+rVV10's value. RPBE, without dispersion, has the same sign as r²SCAN+rVV10.", "zero_point_term_to_add_eV": {"r²SCAN+rVV10": -0.03}}], "notes": ["In the surface after the step the other adsorbed Cl atoms are in the lowest arrangement that was relaxed for this record, so the energies to the gas include their rearranging.", "A separate search found no form of the adsorbed product that lies more than 0.05 eV below the path's end in r²SCAN+rVV10."], "states": {"about": "All of these are r²SCAN+rVV10's, unless a key names another method. An atom's number is its place in the cell, and a bonded neighbour is any atom within about 1.3 times the sum of the covalent radii, which at a saddle can be a mere contact. Energies count from the surface before the step, with any arriving gas far away. Atoms' moments are Hirshfeld's. Where a molecule has no bound empty level, its LUMO is a state of its box. A d band's centre is taken from 10 eV below the Fermi level to 5 eV above. The dipole is the whole cell's, and is positive where its positive end is on top.", "in_order": [{"state": "the surface before the step", "is": "a minimum", "energy_eV": 0.0, "lengths_Å": {"Co65–Cl68": 3.71, "Co63–Cl68": 2.3, "Co52–Cl68": 2.43}, "bonded_neighbours_Å": {"Co52": "Cl70 2.39, Cl68 2.43, 9 Co at 2.42 to 2.55", "Co63": "Cl68 2.30, 9 Co at 2.38 to 2.47", "Co65": "Cl67 2.18, Cl66 2.19, Co55 2.29, Co59 2.34, Co54 2.65, Co60 2.70", "Cl68": "Co63 2.30, Co64 2.34, Co52 2.43"}, "bader_charges_e": {"Co52": 0.27, "Co63": 0.15, "Co65": 0.63, "Cl68": -0.54}, "moments_muB": {"cell": 118.78, "Co52": 1.86, "Co63": 1.8, "Co65": 2.14, "Cl68": 0.1}, "work_function_eV": 5.24, "d_band_centres_from_the_fermi_level_eV": {"Co52": -1.88, "Co63": -1.93, "Co65": -2.25}, "cell's_moment_by_method_muB": {"r²SCAN+rVV10": 118.8, "rev-vdW-DF2": 108.8, "RPBE": 110.0}, "dipole_e_Å": -0.04}, {"state": "the path's start", "is": "no minimum, but the point from which DFT's free relaxation began, as the potential's search placed it", "energy_eV": 0.12, "lengths_Å": {"Co65–Cl68": 3.1, "Co63–Cl68": 2.27, "Co52–Cl68": 3.09}, "other_bonds_since_the_reactants": "Co59–Cl68 formed"}, {"state": "the path's end", "is": "a minimum", "energy_eV": -0.15, "lengths_Å": {"Co65–Cl68": 2.63, "Co63–Cl68": 2.38, "Co52–Cl68": 3.37}, "bonded_neighbours_Å": {"Co52": "Cl70 2.29, 9 Co at 2.38 to 2.51", "Co63": "Cl68 2.38, 9 Co at 2.40 to 2.51", "Co65": "Cl66 2.19, Cl67 2.24, Cl68 2.63, Co59 2.33, Co55 2.37, Co54 2.69", "Cl68": "Co64 2.37, Co63 2.38, Co59 2.47, Co65 2.63"}, "bader_charges_e": {"Co52": 0.15, "Co63": 0.15, "Co65": 0.7, "Cl68": -0.56}, "moments_muB": {"cell": 118.85, "Co52": 1.82, "Co63": 1.83, "Co65": 2.14, "Cl68": 0.12}, "work_function_eV": 5.1, "dipole_e_Å": 0.03, "other_bonds_since_the_reactants": "Co59–Cl68 formed"}, {"state": "the surface after the step", "is": "a minimum", "bonded_neighbours_Å": {"Co52": "Cl70 2.34, 9 Co at 2.41 to 2.54", "Co63": "9 Co at 2.36 to 2.48"}, "bader_charges_e": {"Co52": 0.13, "Co63": 0.01}, "moments_muB": {"cell": 115.47, "Co52": 1.79, "Co63": 1.83}, "work_function_eV": 5.08, "cell's_moment_by_method_muB": {"r²SCAN+rVV10": 115.5, "rev-vdW-DF2": 106.7, "RPBE": 107.7}, "dipole_e_Å": 0.04}, {"state": "the leaving gas", "is": "a molecule of CoCl₃", "lengths_Å": {"Co65–Cl68": 2.08}, "bonded_neighbours_Å": {"Co65": "Cl66 2.08, Cl67 2.08, Cl68 2.08", "Cl68": "Co65 2.08"}, "bader_charges_e": {"Co65": 1.3, "Cl68": -0.43}, "moments_muB": {"molecule": 4.0, "Co65": 2.8, "Cl66": 0.4, "Cl67": 0.4, "Cl68": 0.4}, "homo_lumo_gap_eV": {"r²SCAN+rVV10": 2.01}}]}, "structures": {"about": "Positions in Å of the reacting groups and the atoms that hold them, with the vacuum along +z. The minima and saddles are r²SCAN+rVV10's. The slab is periodic in its plane, so two bonded atoms may be printed a cell apart.", "the path's start": "Co52 7.39 7.10 11.98; Co54 2.49 2.87 12.11; Co55 1.14 4.96 11.94; Co59 3.75 4.98 12.00; Co60 2.44 7.11 12.11; Co63 6.20 4.98 11.96; Co64 4.94 7.11 11.97; Co65 2.30 5.06 13.83; Cl66 2.68 3.02 14.45; Cl67 2.15 7.15 14.41; Cl68 5.31 5.82 13.88", "the path's end": "Co52 7.38 7.10 11.98; Co54 2.49 2.89 12.18; Co55 1.19 4.94 11.90; Co59 3.73 4.97 11.93; Co60 2.44 7.11 12.04; Co63 6.20 5.00 12.01; Co64 4.93 7.11 11.98; Co65 2.47 4.96 13.89; Cl66 2.77 2.89 14.54; Cl67 1.73 7.03 14.28; Cl68 4.99 5.74 13.92"}, "run_times": ["search for an adatom's site with the learned potential PET-OMat and D3(BJ), 2 runs (71 atoms): 189 to 230 s each on 16 vCPUs (Intel Xeon).", "r²SCAN+rVV10 relaxation, with the learned potential PET-OMat choosing the steps, 10 runs (67 to 71 atoms): 405 to 1,167 s each on 16 vCPUs (AMD EPYC).", "r²SCAN+rVV10 single point, with a search for lower electronic states, 12 runs (67 to 71 atoms): 290 to 1,544 s each on 16 vCPUs (AMD EPYC, Intel Xeon).", "r²SCAN+rVV10 relaxations of a molecule in the DFT code, from several shapes and spins (4 atoms): 3,241 s on 8 vCPUs (AMD EPYC).", "starts for a second search with the learned potential PET-OMat and D3(BJ), 2 runs (71 atoms): 163 to 199 s each on 8 vCPUs (AMD EPYC).", "searches for saddles and their ends with a learned potential, and not DFT, 2 runs (71 atoms): 16 to 20 s each on one shared H100.", "single points on a second search's paths with the learned potential PET-OMat and D3(BJ), 2 runs (71 atoms): 32 to 47 s each on 4 vCPUs (AMD EPYC, Intel Xeon).", "search for the step's paths with the learned potential PET-OMat and D3(BJ), 2 runs (71 atoms): 252 to 650 s each on 16 vCPUs (AMD EPYC).", "r²SCAN+rVV10 search for saddles and their ends in the DFT code, with the learned potential PET-OMat choosing the steps (71 atoms): 13,168 s on 16 vCPUs (Intel Xeon).", "relaxations with the learned potential PET-OMat and D3(BJ) (67 atoms): 128 s on 8 vCPUs (Intel Xeon).", "r²SCAN+rVV10 relaxation of a molecule in the DFT code, with the learned potential PET-MAD choosing the steps, 2 runs (4 atoms): 50 to 56 s each on 8 vCPUs (AMD EPYC).", "r²SCAN+rVV10 single point of a molecule in the DFT code, with a search for lower electronic states, 2 runs (4 atoms): 37 to 38 s each on 8 vCPUs (AMD EPYC, Intel Xeon).", "rev-vdW-DF2 single point of a molecule in the DFT code, with a search for lower electronic states (4 atoms): 35 s on 8 vCPUs (Intel Xeon).", "RPBE single point of a molecule in the DFT code, with a search for lower electronic states (4 atoms): 20 s on 8 vCPUs (Intel Xeon).", "rev-vdW-DF2 single point, with a search for lower electronic states, 2 runs (71 atoms): 166 to 196 s each on 16 vCPUs (AMD EPYC).", "RPBE single point, with a search for lower electronic states, 2 runs (71 atoms): 154 to 317 s each on 16 vCPUs (AMD EPYC, Intel Xeon).", "rev-vdW-DF2 single points on 2 structures in the DFT code, with a search for lower electronic states (71 atoms): 337 s on 16 vCPUs (AMD EPYC).", "RPBE single points on 2 structures in the DFT code, with a search for lower electronic states (71 atoms): 264 s on 16 vCPUs (AMD EPYC).", "r²SCAN+rVV10 force constants by finite differences in the DFT code, 3 runs (67 to 71 atoms): 1,314 to 2,669 s each on 16 vCPUs (AMD EPYC).", "r²SCAN+rVV10 force constants by finite differences in the DFT code (4 atoms): 175 s on 8 vCPUs (AMD EPYC)."]}